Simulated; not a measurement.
{"formula": "Mg3InGa3", "space_group": "C2/m", "property": "relaxed structure and formation energy", "method": {"name": "r²SCAN", "program": "dft", "known_error": "On alloys and other crystals with few anions or none in our tests, it missed measured formation enthalpies by 0.05 eV per atom and volumes by 1.5% on average. Its competing phases and elements may have used any of our builds. Put on one zero, their energies agreed within 0.13 meV per atom in nine of ten, but about one magnetic run in fifty ended in another state."}, "notes": ["The hull is built from a list of measured and predicted phases of these elements, in the same method. Most of those were relaxed by a learned potential and then loosely by DFT, which in a few left the potential's cell as it was.", "The states at the Fermi level are averaged over about 0.1 eV.", "A label such as Mg1 counts that element's sites, in the structure's order.", "The formation energy is relative to hcp Mg, tetragonal In and α-Ga.", "Our list of phases has no other structure of this formula, so none was compared."], "structure": {"cell": {"a": 7.285, "b": 9.648, "c": 8.624, "beta": 102.74}, "sites": [["Mg", "4g", 0, 0.1901, 0], ["Mg", "4h", 0, 0.2182, 0.5], ["Mg", "4i", 0.3784, 0, 0.1234], ["In", "4i", 0.3143, 0, 0.5285], ["Ga", "4i", 0.0568, 0, 0.2515], ["Ga", "8j", 0.2573, 0.1478, 0.7932]], "relaxed_in": "r²SCAN", "before_relaxation": {"source": "a calculated one from the Alexandria database", "space_group": "C2/m", "cell": {"a": 7.358, "b": 8.727, "c": 9.577, "beta": 102.63}, "sites": [["Mg", "4g", 0, 0.1767, 0], ["Mg", "4h", 0, 0.2025, 0.5], ["Mg", "4i", 0.3926, 0, 0.1228], ["In", "4i", 0.333, 0, 0.56], ["Ga", "4i", 0.092, 0, 0.2671], ["Ga", "8j", 0.2408, 0.1762, 0.791]]}}, "values": {"formation_energy_eV_per_atom": -0.046, "energy_above_hull_meV_per_atom": 114, "cohesive_energy_eV_per_atom": 2.34, "band_gap_eV": 0.0, "states_at_fermi_level_per_eV_per_atom": 0.37, "unenhanced_sommerfeld_coefficient_mJ_per_K2_per_mol_of_atoms": 0.86, "density_g_per_cm3": 4.46, "volume_Å3_per_atom": 21.11, "magnetic_order": "none", "dimensions_of_bonding": 3, "is_polar": false, "nearest_neighbours_Å": {"Ga–Ga": 2.65, "In–Ga": 2.69, "Mg–Ga": 2.71}, "neighbours": {"Mg1": "6 Ga (2 at 2.71, 2 at 2.80 and 2 at 2.89 Å) and 4 Mg (2 at 3.29 and 2 at 3.36 Å)", "Mg2": "4 Ga (2 at 2.88 and 2 at 3.10 Å) and 4 In (2 at 3.07 and 2 at 3.08 Å)", "Mg3": "5 Ga (1 at 2.80, 2 at 2.96 and 2 at 3.13 Å), 5 Mg (1 at 3.05, 2 at 3.29 and 2 at 3.36 Å) and 2 In at 3.33 and 3.63 Å", "In": "3 Ga (1 at 2.69 and 2 at 2.80 Å), 1 In at 2.86 Å and 6 Mg at 3.07 to 3.63 Å", "Ga1": "2 Ga at 2.65 Å, 1 In at 2.69 Å and 5 Mg (3 at 2.80 and 2 at 3.10 Å)", "Ga2": "2 Ga at 2.65 and 2.85 Å, 5 Mg at 2.71 to 3.13 Å and 1 In at 2.80 Å"}, "lowest_mixture_of_other_formulas": [{"formula": "MgGa", "space_group": "Cmcm", "share_of_atoms": 0.571, "formation_energy_eV_per_atom": -0.173, "structure_is_by_analogy": true}, {"formula": "MgInGa", "space_group": "F-43m", "share_of_atoms": 0.429, "formation_energy_eV_per_atom": -0.144, "structure_is_from": "Alexandria"}], "energy_above_that_mixture_meV_per_atom": 114}, "notes_on_the_results": {"notes": ["DFT reaches this structure both by itself and after a learned potential has taken the relaxation's first steps. No distortion of lower symmetry was looked for, except any that an order of spins or orbitals brings, so the crystal may be unstable against one.", "No moments survive from a start with parallel spins."]}, "run_times": {"relaxation_and_ground_state": ["The learned potential PET-MAD, first guess at the structure, which DFT may not use (14 atoms): 19 s on 4 vCPUs (AMD EPYC).", "r²SCAN single point, 3 runs (14 atoms): from 16 s (120 k-points, light settings) to 48 s (30 k-points, spin-polarised) on 4 vCPUs, summing to 86 s.", "r²SCAN single point, 2 runs (14 atoms): 9 s (320 k-points) and 9 s (120 k-points, spin-polarised, light settings) on 16 vCPUs (AMD EPYC).", "r²SCAN relaxation, 4 runs (14 atoms): from 8 s (45 k-points, 8 steps) to 35 s (320 k-points, 6 steps) on 16 vCPUs, summing to 61 s.", "r²SCAN single point with band energies (14 atoms, 160 k-points, bands at 222 k-points): 16 s on 16 vCPUs (AMD EPYC).", "Together these used 32 vCPU-minutes."]}}